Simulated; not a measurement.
{"reaction": "[SbF₅(OH)]⁻ + HF ⇌ [SbF₆]⁻ + H₂O", "what": "Exchange of hydroxide, oxide or water for HF, to give Sb(V) with 6 × fluoride, at a net charge of −1", "ligand": {"name": "fluoride", "as_a_neutral_molecule": "HF", "SMILES_without_its_movable_protons,_and_with_its_donors_numbered": "[F-:1]"}, "about": "An equilibrium in water at 25 °C and infinite dilution, of the sort that decides what wet etches, cleans and polishes dissolve and keep in solution. A complex here has one central atom, and is given in its lowest form found, with whatever number of bound waters that has. Ions and ligands are crossed to fill series, so many of these species would really precipitate, polymerise or react further, or form too slowly to be seen, and none of that is considered.", "series": ["Exchange of hydroxide, oxide or water for HF, to give M(V) with 6 × fluoride, at a net charge of −1", "Exchange of hydroxide, oxide or water for L, with a charge of 0, to give Sb(V) with 6 × L, at a net charge of −1", "Exchange of hydroxide, oxide or water for HF, to give Sb(V) with n × fluoride, at a net charge of −1", "Exchange of hydroxide, oxide or water for HF, to give Sb(V) with 6 × fluoride, at a net charge of q"], "method": {"solvent": "There are two models of the water, both inside a continuum. The fuller one gives each solute 12 explicit outer waters, beyond any that are bound to its centre. The other has no outer waters. The continuum has no hydrogen bonds, and hydrates small or highly charged ions too weakly, so without outer waters a reaction that neutralises charge is often too favourable by many powers of ten.", "structures": "The learned potential OrbMol-v2, with a cheap continuum and corrections from DFT, searched the number of bound waters, the donors, the protons' places, the shape and the conformation. The lowest forms were then relaxed in B3LYP-D4 by PySCF, in C-PCM water with SMD's radii, with def2-SVP on H to F, def2-TZVP on heavier atoms (less the main groups' f functions), and diffuse functions on N, chalcogens and halogens. They were ranked by their free energy in ωB97M-V, the main method, less 8 kJ/mol for each bound water, which is our estimate of its gain from outer waters. The lowest was given outer waters, as were any close second and any likely form with one or two more bound waters, which may last only among outer ones. The lowest of those was then taken, by that method and the potential's vibrations, or by DFT's own where those were in doubt. It's used in every method. The model with no outer waters uses the form from which that cluster was begun, which needn't be its own lowest. Except under its clusters, a species is described below as it is with no outer waters.", "outer_waters": "The learned potential searched about 250 arrangements of the outer waters on that form, and B3LYP-D4 relaxed the whole of the likeliest cluster in which the solute keeps its protons and ligands. Its vibrations are from one-sided differences of DFT's forces, less the potential's estimate of their anharmonic error. A solute X has the chemical potential of X(H₂O)₁₂, less that of (H₂O)₁₂ at a twelfth of the liquid's concentration. One minimum so stands for the liquid's many arrangements. Bound waters may come off as it relaxes, which leaves more than 12 outer ones, and those further ones are subtracted at water's own chemical potential. The solute's conformation isn't searched again among the waters, so it may keep an inner hydrogen bond that they would really open. A free ligand, or an ion with only water's ligands, usually has the mean of two or three independent searches. Any CCSD(T) value with outer waters is ωB97M-V's, plus what CCSD(T) changes in the reaction without them, in which each proton is for this counted as H₃O⁺ less H₂O. There is none if a species has another form among the waters.", "free_energies": "All methods share the terms for nuclear motion: a rigid rotor with B3LYP-D4's unscaled harmonic vibrations, from differences of its forces, with Grimme's free-rotor entropy for modes under about 100 cm⁻¹. Small imaginary wavenumbers, which waters' nearly free turns often give, count as real. The terms include the spin's multiplicity and the symmetry number, which for a complex and its clusters is that of its donors on the nearest ideal polyhedron, halved if it's chiral and its ligand isn't. A linear complex has the whole molecule's, if that is larger. Other forms, conformers and orbital degeneracy aren't counted. Solutes are at 1 mol/L, and water is the pure liquid.", "energies": "Final energies are single points by PySCF, in the def2-TZVPD basis with density fitting, in SMD's continuum of water at 25 °C, with SMD18's radii for Br and I and at least 2 Å for each metal. Elements past Kr have def2's scalar-relativistic core potentials, and there is no other relativity, no spin–orbit coupling and no counterpoise correction. The second continuum is C-PCM, with 1.2 times the van der Waals radii (1.32 Å for H, and at least 2.4 Å for metals) and no surface tensions. The values in a vacuum are on the same structures. There most ions with two or more negative charges don't bind their last electrons, which only the basis holds in. CCSD(T) is a composite estimate of its basis limit in a vacuum, with ωB97M-V's solvation energy added: Hartree–Fock in quadruple zeta, MP2's correlation extrapolated from triple and quadruple zeta (both by PySCF), and Psi4's DLPNO-CCSD(T) less its local MP2 in triple zeta, with its normal cut-offs, but for a tight one on pairs and looser ones on triples. The bases are jun-cc-pV(n+d)Z for H, B to F and Al to Cl, cc-pwCVnZ for the d block, and aug-cc-pwCVnZ less its highest diffuse shell for the heavier p block, with core potentials from Cu on. The d block's outer cores and the heavier p block's d shells are correlated, and other cores are frozen. On 14 small reactions of ours, the local approximation was 0.014 eV (0.6% of their mean size) from canonical CCSD(T) on average, and at most 0.04 eV (3%), and bound every complex a little too weakly.", "water": "With outer waters, a water molecule's chemical potential is the step from (H₂O)₁₂ to (H₂O)₁₃, by the means of about 16 searches of each. Without them, it's that of one molecule in the continuum, at 55.34 mol/L.", "properties": "Charges, spins and Wiberg's bond orders are of ωB97M-V's orbitals in SMD, in intrinsic atomic orbitals that are built on the free atoms' Hartree–Fock orbitals. The frontier levels are that calculation's too, where the lowest empty one is often a diffuse state, and the dipole is about the centre of mass.", "tests": "Of 464 species that were searched again with twice the starts, 13 came out over 14 kJ/mol lower with outer waters, which is 2.5 powers of ten in a constant, and 13 as much higher. The largest fall was 25 kJ/mol. Of 925 searches of outer waters on ions that had several, 1 ended over 25 kJ/mol above their middle one, or the lower of two. Such a stray is left out, but wouldn't be noticed in a complex with a ligand, which nearly always has only one. In 189 reactions with no outer waters, ωB97M-V/def2-QZVPPD was 2.9 kJ/mol from the main method on average (4.2% of their free energies' mean size). In 189 reactions with no outer waters, ωB97M-V by Psi4 was 0.9 kJ/mol from the main method on average (1.3% of their free energies' mean size).", "runs": "The runs below include those on rival forms, whose warnings needn't apply to the forms that are used."}, "results": [{"model": "with 12 outer waters", "equation": "[SbF₅(OH)]⁻ + HF ⇌ [SbF₆]⁻ + H₂O", "known_error": "We found too few measured constants of this sort to check it. As a rough guide, this is the check of our binding constants. Against 553 binding constants that were measured, or follow from measured constants, ωB97M-V's values with 12 outer waters were 2.5 powers of ten off on average (50% of their mean size), with a mean error of +1.8.", "scatter": "Independent searches of one solute's outer waters scatter by about 6 kJ/mol, which here is a standard deviation of about 1.5 in the value.", "log₁₀ K of exchange": {"ωB97M-V": -1.9, "PBE0-D3(BJ)": -3.2, "r²SCAN-D4": -3.5, "CCSD(T)": -1.9}, "agreement": "The 4 methods agree in sign, and span 1.6, or 84% of ωB97M-V's value. They share the structures and the model of the water, whose errors aren't in that spread."}, {"model": "with no outer waters", "equation": "[SbF₅(OH)]⁻ + HF ⇌ [SbF₆]⁻ + H₂O", "known_error": "We found too few measured constants of this sort to check it. As a rough guide, this is the check of our binding constants. Against 553 binding constants that were measured, or follow from measured constants, ωB97M-V's values with no outer waters were 9.3 powers of ten off on average (185% of their mean size), with a mean error of +9.3.", "log₁₀ K of exchange": {"ωB97M-V": 3.0, "PBE0-D3(BJ)": 2.9, "r²SCAN-D4": 3.6, "LC-ωPBE-D3(BJ)": 3.3, "CCSD(T)": 3.0}, "agreement": "The 5 methods agree in sign, and span 0.7, or 23% of ωB97M-V's value. They share the structures and the model of the water, whose errors aren't in that spread.", "in_another_continuum": {"ωB97M-V in C-PCM": 3.1}}], "free_energy's_parts_kJ_per_mol": {"ωB97M-V energy in a vacuum": -51.5, "ωB97M-V SMD solvation": 18.6, "B3LYP-D4 nuclear motion, with spin and symmetry": 15.8, "total with no outer waters": -17.2, "ωB97M-V change to the model with outer waters": 28.1, "total with 12 outer waters": 10.9}, "species": [{"species": "[SbF₅(OH)]⁻", "spin": "singlet", "coordination_number": 6, "shape": "octahedral", "opposite_each_other": ["F and F", "F and F", "F and OH"], "bonds_to_the_centre": [{"donor": "F", "B3LYP-D4_lengths_Å": [1.943, 1.946, 1.949, 1.949, 1.949], "ωB97M-V_bond_orders": [0.51, 0.51, 0.5, 0.5, 0.5]}, {"donor": "OH", "B3LYP-D4_lengths_Å": [1.955], "ωB97M-V_bond_orders": [0.68]}], "ωB97M-V_charges_e": {"Sb": 2.63, "F, on average": -0.63, "OH": -0.48}, "most_positive_proton": {"on": "O", "ωB97M-V_charge_e": 0.419, "B3LYP-D4_bond_length_Å": 0.974}, "ωB97M-V_levels_eV": {"highest filled": -11.929, "lowest empty": -0.107}, "ωB97M-V_dipole_D": 3.41, "ωB97M-V_SMD_solvation_energy_kJ_per_mol": -220.4, "CCSD_T1_diagnostic": 0.0144, "B3LYP-D4_zero_point_energy_kJ_per_mol": 60.8, "symmetry_number": 4, "searched": {"relaxations by the learned potential": 176, "constitutions ranked by DFT": 2, "forms that DFT began to relax": 4}, "its_clusters_with_outer_waters": [{"hydrogen_bonds_given_to_the_outer_waters": 1, "hydrogen_bonds_taken_from_them": 4, "ωB97M-V_charge_on_them_e": -0.05, "B3LYP-D4_bonds_to_the_centre_Å": {"F": [1.944, 1.946, 1.946, 1.952, 1.962], "OH": [1.935]}, "ωB97M-V_chemical_potential_less_that_with_no_outer_waters_kJ_per_mol": 21.6}]}, {"species": "HF", "spin": "singlet", "most_positive_proton": {"on": "F", "ωB97M-V_charge_e": 0.511, "B3LYP-D4_bond_length_Å": 0.936}, "ωB97M-V_most_negative_donor's_charge_e": -0.51, "ωB97M-V_levels_eV": {"highest filled": -14.327, "lowest empty": 2.126}, "ωB97M-V_dipole_D": 2.17, "ωB97M-V_SMD_solvation_energy_kJ_per_mol": -17.9, "CCSD_T1_diagnostic": 0.01, "B3LYP-D4_zero_point_energy_kJ_per_mol": 23.4, "symmetry_number": 1, "searched": {"relaxations by the learned potential": 88, "constitutions ranked by DFT": 1, "forms that DFT began to relax": 1}, "its_clusters_with_outer_waters": [{"hydrogen_bonds_given_to_the_outer_waters": 1, "hydrogen_bonds_taken_from_them": 2, "ωB97M-V_charge_on_them_e": 0.17, "ωB97M-V_chemical_potential_less_that_with_no_outer_waters_kJ_per_mol": -12.1}, {"hydrogen_bonds_given_to_the_outer_waters": 1, "hydrogen_bonds_taken_from_them": 1, "ωB97M-V_charge_on_them_e": 0.16, "ωB97M-V_chemical_potential_less_that_with_no_outer_waters_kJ_per_mol": -9.1}, {"hydrogen_bonds_given_to_the_outer_waters": 1, "hydrogen_bonds_taken_from_them": 2, "ωB97M-V_charge_on_them_e": 0.17, "ωB97M-V_chemical_potential_less_that_with_no_outer_waters_kJ_per_mol": -8.6}]}, {"species": "[SbF₆]⁻", "spin": "singlet", "coordination_number": 6, "shape": "octahedral", "bonds_to_the_centre": [{"donor": "F", "B3LYP-D4_lengths_Å": [1.931, 1.931, 1.932, 1.932, 1.932, 1.932], "ωB97M-V_bond_orders": [0.53, 0.53, 0.53, 0.53, 0.53, 0.53]}], "ωB97M-V_charges_e": {"Sb": 2.69, "F, on average": -0.62}, "ωB97M-V_levels_eV": {"highest filled": -13.484, "lowest empty": -0.339}, "ωB97M-V_dipole_D": 0.0, "ωB97M-V_SMD_solvation_energy_kJ_per_mol": -188.9, "CCSD_T1_diagnostic": 0.0144, "B3LYP-D4_zero_point_energy_kJ_per_mol": 32.1, "B3LYP-D4_symmetric_stretch_of_the_bonds_to_the_centre_cm⁻¹": 586, "symmetry_number": 24, "searched": {"relaxations by the learned potential": 176, "constitutions ranked by DFT": 1, "forms that DFT began to relax": 1}, "B3LYP-D4_harmonic_wavenumbers_cm⁻¹": "150 154 159 230 233 235 241 245 246 536 536 586 604 604 605", "B3LYP-D4_atoms_Å": "Sb 0.000 0.000 0.000; F 1.575 0.306 1.076; F -1.576 -0.306 -1.076; F 0.109 1.806 -0.677; F -1.111 0.612 1.456; F -0.109 -1.806 0.677; F 1.111 -0.612 -1.456", "its_clusters_with_outer_waters": [{"hydrogen_bonds_given_to_the_outer_waters": 0, "hydrogen_bonds_taken_from_them": 4, "ωB97M-V_charge_on_them_e": -0.12, "B3LYP-D4_bonds_to_the_centre_Å": {"F": [1.923, 1.925, 1.925, 1.935, 1.935, 1.946]}, "ωB97M-V_chemical_potential_less_that_with_no_outer_waters_kJ_per_mol": 30.7}], "the_first_cluster's_B3LYP-D4_atoms_Å": "Sb 0.000 0.000 0.000; F 1.540 -0.245 1.128; F -1.548 0.184 -1.125; F 0.338 1.893 -0.099; F -1.094 0.267 1.574; F -0.338 -1.914 0.097; F 1.116 -0.296 -1.553; O -4.501 -2.273 -1.357; H -3.931 -2.339 -2.177; H -5.286 -2.813 -1.534; O -0.699 -3.713 -2.144; H -1.136 -4.442 -1.639; H -0.416 -3.076 -1.467; O -3.538 -0.991 2.327; H -3.359 -1.837 1.850; H -2.705 -0.496 2.236; O -1.947 -0.179 -4.553; H -2.170 -0.104 -5.492; H -0.971 -0.355 -4.531; O -4.302 -1.320 4.966; H -3.725 -1.999 5.344; H -4.000 -1.228 4.031; O -4.938 0.047 0.105; H -4.806 -0.722 -0.495; H -4.482 -0.228 0.931; O -2.900 -3.149 0.679; H -2.038 -2.743 0.477; H -3.490 -2.853 -0.060; O -2.121 -5.499 -0.618; H -1.606 -6.076 -0.034; H -2.452 -4.773 -0.038; O -7.618 0.311 0.634; H -6.651 0.192 0.460; H -7.845 -0.401 1.251; O 0.759 -3.512 -4.442; H 0.286 -3.701 -3.596; H 1.645 -3.886 -4.327; O 0.709 -0.756 -4.341; H 0.889 -0.556 -3.406; H 0.772 -1.741 -4.400; O -2.868 -2.535 -3.445; H -2.070 -2.927 -3.023; H -2.562 -1.687 -3.848"}], "run_times": ["a search by a learned potential (OrbMol-v2, with a cheap continuum), with single points and forces by B3LYP-D4 in C-PCM water in PySCF, 2 runs (7 to 8 atoms): 65 to 72 s each on 8 vCPUs (AMD EPYC).", "relaxation of the likeliest forms by B3LYP-D4 in C-PCM water, in PySCF, 4 runs (2 to 8 atoms): 16 to 127 s each on 4 vCPUs (AMD EPYC, Intel Xeon).", "a search by a learned potential (OrbMol-v2, with a cheap continuum), with single points by B3LYP-D4 in C-PCM water in PySCF, 2 runs (2 to 3 atoms): 18 to 21 s each on 8 vCPUs (AMD EPYC).", "vibrations by B3LYP-D4 in C-PCM water, in PySCF, 4 runs (2 to 8 atoms): 5 to 166 s each on 4 vCPUs (AMD EPYC).", "def2-TZVPD single points in PySCF, in four functionals in SMD water, and in ωB97M-V also in C-PCM and a vacuum, 5 runs (2 to 8 atoms): 9 to 178 s each on 4 vCPUs (AMD EPYC).", "a search of outer waters by a learned potential (OrbMol-v2, with a cheap continuum), 5 runs (38 to 44 atoms): 374 to 805 s each on 32 vCPUs (AMD EPYC, Intel Xeon).", "relaxation with outer waters by B3LYP-D4 in C-PCM water, in PySCF, 5 runs (38 to 44 atoms): 313 to 1,170 s each on 16 vCPUs (AMD EPYC, Intel Xeon).", "vibrations with outer waters by B3LYP-D4 in C-PCM water, in PySCF, 5 runs (38 to 44 atoms): 856 to 2,180 s each on 32 vCPUs (AMD EPYC, Intel Xeon).", "def2-TZVPD single points in PySCF, in three functionals in SMD water, 2 runs (43 to 44 atoms): 796 to 868 s each on 16 vCPUs (AMD EPYC).", "def2-TZVPD single points in PySCF, in three functionals in SMD water, 3 runs (38 atoms): 551 to 857 s each on 8 vCPUs (AMD EPYC, Intel Xeon)."]}